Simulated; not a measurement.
{"material": "Rh(001) on Sc₂O₃(110) (bixbyite structure)", "family": "metal films on oxides and halides", "design": {"metal": "Rh(001)", "substrate": "Sc2O3(110)"}, "interface": "Rh(001) on Sc₂O₃(110) (bixbyite structure)", "metal_structure": "fcc", "model": "A clean film on a clean face, at 0 K. It is strained to a common cell with at least six of its atoms to a layer, and never to a smaller one or a multiple of that, even where the two lattices match, so it usually meets the face at many different sites. The work of adhesion is the work to part them, or twice the metal's surface energy if that is less. The contact angle follows from it by the Young–Dupré equation.", "method": "r²SCAN+rVV10 with PAW at 450 eV, in the DFT code. The learned potential PET-MAD searched for the face's reconstruction and the film's placing, and DFT relaxed the lowest that it found, with the ceramic's lower half held and the film's outer layers rigid. There is no dipole correction. Each material's crystal and surface energy, and an insulator's band edges, were calculated once beforehand, and aren't among this design's timed runs.", "check_against_measurements": {"summary": "The work of adhesion was compared with published wetting, mostly read at second hand (Harding 1970, Ogino 1973, Li 1992, Gladkikh 2015, and others). Nearly all is of liquid drops, whose works were divided by 0.78, the median ratio of the liquids' measured tensions to the calculated surface energies. On 46 pairs, changes were 0.73 J/m² off, against 0.84 for predicting none, but changes of substrate alone were no better than predicting none, and Fe, Co and Ni on silica came out about 1 J/m² too low. So the least change is supported only for a change of metal. A single contact angle, fitted to all pairs, does better, at 0.60. Pairs that reacted in the laboratory were left out, though some are allowed here, such as Ti on MgO. The angle was not scored, and the height and the barrier are unchecked. Three pairs that were found later, on Y₂O₃ and BaTiO₃, were missed by 0.4 to 0.6 J/m², and leave those figures nearly as they are. Only 16 of the listed crystals were compared, so the rest are unchecked, as are films of Sb, Bi and compounds.", "properties": {"work of adhesion": {"bar": "missed, with an error in a change of 0.73 J/m² where at most 0.45 was allowed, and 73% of signs right where 80% were needed", "least_change_taken_as_resolved": "0.8 J/m²"}}, "failed": {"a work of adhesion's change between two substrates": "an error in a change of 0.68 J/m², against a bar of 0.45 and 0.60 for predicting no change"}}, "known_limit": "The work to part is the strained film's, while the metal's surface energy is the unstrained one. The contact angle, the cap on the work of adhesion and any interface energy therefore mix the two, and may be biased where the strain changes the film's area by over 5%, as it does in this cell. The size of that bias wasn't calculated.", "work_of_adhesion_J_per_m2": 1.57, "work_to_part_J_per_m2": 1.57, "work_to_part_before_sides_relax_J_per_m2": 1.87, "work_to_part_by_PET_MAD_J_per_m2": 1.09, "contact_angle_degrees": 119, "metal_surface_energy_J_per_m2": 3.08, "ceramic_surface_energy_mean_of_both_faces_J_per_m2": 1.65, "first_layer_above_highest_ceramic_atom_angstrom": 1.97, "first_layer_to_nearest_ceramic_atom": {"Rh–Sc": {"least_angstrom": 2.63, "mean_angstrom": 3.01}, "Rh–O": {"least_angstrom": 2.05, "mean_angstrom": 2.74}}, "area_angstrom2": 68.1, "film_principal_strains": [0.0575, -0.0029], "angle_as_laid_between_film_shortest_in_plane_bond_and_face_shortest_repeat_degrees": 0.0, "k_mesh": [3, 3, 1], "electron_barrier_with_HSE06_edges_eV": 2.84, "ceramic_HSE06_gap_on_its_mesh_eV": 5.7, "barrier_range_over_the_middle_atoms_eV": 0.28, "barrier_definition": "The bulk's HSE06 conduction edge, lined up on the electrostatic potential at the slab's middle atoms, less the slab's r²SCAN+rVV10 Fermi level. The range is the span of those atoms' line-ups. That span is between single sites of a thin, relaxed slab, and isn't the mean's error. In 101 test designs the innermost atoms alone moved the mean by at most about 0.25 eV.", "bulk_HSE06_and_r2SCAN_edges_seconds_on_16_CPUs": 738, "structure_relaxed_by_PET_MAD": {"cell_angstrom": [[-2.833, 8.012, 0.0], [-8.498, 0.0, 0.0], [0.0, 0.0, 31.212]], "elements": ["Sc", "O", "O", "O", "Sc", "Sc", "O", "O", "O", "Sc", "O", "Sc", "O", "O", "Sc", "Sc", "O", "O", "Sc", "O", "Sc", "O", "O", "O", "Sc", "Sc", "O", "O", "O", "Sc", "O", "Sc", "O", "O", "Sc", "Sc", "O", "O", "Sc", "O", "Sc", "O", "O", "O", "Sc", "Sc", "O", "O", "O", "Sc", "O", "Sc", "O", "O", "Sc", "Sc", "O", "O", "Sc", "O", "Sc", "O", "O", "O", "Sc", "Sc", "O", "O", "O", "Sc", "O", "Sc", "O", "O", "Sc", "Sc", "O", "O", "Sc", "O", "Rh", "Rh", "Rh", "Rh", "Rh", "Rh", "Rh", "Rh", "Rh", "Rh", "Rh", "Rh", "Rh", "Rh", "Rh", "Rh", "Rh", "Rh", "Rh", "Rh", "Rh", "Rh", "Rh", "Rh", "Rh", "Rh", "Rh", "Rh", "Rh", "Rh", "Rh", "Rh", "Rh", "Rh", "Rh", "Rh"], "positions_angstrom": [[-7.443, 5.086, 5.617], [-3.142, 1.201, 5.5], [-3.72, 6.732, 5.508], [-8.065, 7.026, 5.58], [-4.467, 2.662, 5.794], [-10.151, 6.725, 5.796], [-7.642, 0.672, 5.874], [-9.337, 4.728, 5.83], [-6.386, 3.327, 5.669], [-1.221, 0.722, 5.96], [-3.653, 3.979, 7.0], [-6.903, 7.855, 7.01], [-6.36, 5.746, 7.156], [-9.188, 2.316, 7.304], [-4.261, 5.977, 7.326], [-7.137, 2.012, 7.245], [-5.024, 1.665, 7.42], [-2.196, 6.198, 7.683], [-1.625, 4.112, 7.621], [-4.843, 7.965, 7.674], [-4.477, 3.147, 8.888], [-7.681, 0.73, 8.933], [-7.677, 7.304, 8.915], [-6.605, 3.238, 8.996], [-6.884, 5.288, 9.134], [-1.202, 1.279, 9.107], [-8.908, 4.862, 9.195], [-4.722, 5.174, 9.267], [-2.437, 3.002, 9.269], [-9.705, 6.878, 9.362], [-2.162, 0.096, 10.507], [-6.889, 1.864, 10.559], [-4.737, 2.042, 10.587], [-2.42, 5.863, 10.77], [-7.082, 8.01, 10.808], [-1.422, 4.009, 10.836], [-8.91, 2.149, 10.91], [-6.601, 5.97, 11.083], [-4.452, 6.153, 11.085], [-9.168, 7.912, 11.157], [-1.619, 1.145, 12.321], [-8.912, 4.985, 12.424], [-6.602, 2.809, 12.419], [-2.424, 3.136, 12.49], [-10.113, 6.718, 12.567], [-4.456, 2.717, 12.582], [-4.738, 4.774, 12.672], [-3.651, 0.722, 12.733], [-3.649, 7.286, 12.741], [-6.882, 4.866, 12.829], [-9.276, 7.994, 14.0], [-9.725, 3.852, 14.067], [-0.688, 1.778, 14.076], [-6.333, 6.328, 14.259], [-7.083, 1.989, 14.283], [-4.251, 6.012, 14.308], [-2.171, 5.668, 14.369], [-4.989, 2.246, 14.58], [-4.437, 0.147, 14.548], [-7.674, 4.009, 14.651], [-10.12, 7.119, 15.796], [-4.857, 4.764, 15.986], [-2.028, 3.268, 15.928], [-3.753, 7.244, 15.926], [-1.228, 1.263, 16.072], [-6.878, 5.258, 16.083], [-3.263, 0.869, 16.178], [-7.59, 1.172, 16.16], [-8.044, 6.985, 16.263], [-4.083, 2.854, 16.39], [-7.776, 4.073, 17.441], [-3.939, 5.849, 17.538], [-10.399, 5.966, 17.421], [-5.302, 1.807, 17.644], [-1.352, 4.038, 17.726], [-7.136, 8.033, 17.734], [-5.805, 6.524, 18.053], [-0.883, 1.949, 18.063], [-7.27, 2.188, 17.87], [-3.488, 3.916, 18.18], [-3.379, 1.307, 20.229], [-4.259, 3.93, 20.085], [-6.821, 3.124, 20.321], [-9.335, 2.187, 20.104], [-5.283, 6.68, 20.049], [-7.826, 5.814, 20.208], [-10.276, 4.913, 20.298], [-5.904, 0.452, 20.219], [-11.208, 7.568, 20.182], [-1.642, 0.399, 21.935], [-2.571, 3.122, 21.985], [-5.077, 2.242, 21.977], [-7.652, 1.358, 22.006], [-3.573, 5.829, 21.952], [-6.025, 4.949, 21.949], [-8.57, 3.993, 21.994], [-6.988, 7.564, 21.986], [-9.508, 6.722, 21.984], [-3.374, 1.345, 23.818], [-4.319, 4.016, 23.818], [-6.837, 3.126, 23.818], [-9.355, 2.236, 23.818], [-5.263, 6.687, 23.818], [-7.781, 5.797, 23.818], [-10.299, 4.906, 23.818], [-5.892, 0.455, 23.818], [-11.243, 7.577, 23.818], [-1.643, 0.455, 25.712], [-2.588, 3.126, 25.712], [-5.106, 2.236, 25.712], [-7.624, 1.345, 25.712], [-3.532, 5.797, 25.712], [-6.05, 4.906, 25.712], [-8.568, 4.016, 25.712], [-6.994, 7.577, 25.712], [-9.512, 6.687, 25.712]]}, "structure_relaxed_by_DFT": {"cell_angstrom": [[-2.833, 8.012, 0.0], [-8.498, 0.0, 0.0], [0.0, 0.0, 31.212]], "elements": ["Sc", "O", "O", "O", "Sc", "Sc", "O", "O", "O", "Sc", "O", "Sc", "O", "O", "Sc", "Sc", "O", "O", "Sc", "O", "Sc", "O", "O", "O", "Sc", "Sc", "O", "O", "O", "Sc", "O", "Sc", "O", "O", "Sc", "Sc", "O", "O", "Sc", "O", "Sc", "O", "O", "O", "Sc", "Sc", "O", "O", "O", "Sc", "O", "Sc", "O", "O", "Sc", "Sc", "O", "O", "Sc", "O", "Sc", "O", "O", "O", "Sc", "Sc", "O", "O", "O", "Sc", "O", "Sc", "O", "O", "Sc", "Sc", "O", "O", "Sc", "O", "Rh", "Rh", "Rh", "Rh", "Rh", "Rh", "Rh", "Rh", "Rh", "Rh", "Rh", "Rh", "Rh", "Rh", "Rh", "Rh", "Rh", "Rh", "Rh", "Rh", "Rh", "Rh", "Rh", "Rh", "Rh", "Rh", "Rh", "Rh", "Rh", "Rh", "Rh", "Rh", "Rh", "Rh", "Rh", "Rh"], "positions_angstrom": [[-7.443, 5.086, 5.617], [-3.142, 1.201, 5.5], [-3.72, 6.732, 5.508], [-8.065, 7.026, 5.58], [-4.467, 2.662, 5.794], [-10.151, 6.725, 5.796], [-7.642, 0.672, 5.874], [-9.337, 4.728, 5.83], [-6.386, 3.327, 5.669], [-1.221, 0.722, 5.96], [-3.653, 3.979, 7.0], [-6.903, 7.855, 7.01], [-6.36, 5.746, 7.156], [-9.188, 2.316, 7.304], [-4.261, 5.977, 7.326], [-7.137, 2.012, 7.245], [-5.024, 1.665, 7.42], [-2.196, 6.198, 7.683], [-1.625, 4.112, 7.621], [-4.843, 7.965, 7.674], [-4.477, 3.147, 8.888], [-7.681, 0.73, 8.933], [-7.677, 7.304, 8.915], [-6.605, 3.238, 8.996], [-6.884, 5.288, 9.134], [-1.202, 1.279, 9.107], [-8.908, 4.862, 9.195], [-4.722, 5.174, 9.267], [-2.437, 3.002, 9.269], [-9.705, 6.878, 9.362], [-2.162, 0.096, 10.507], [-6.889, 1.864, 10.559], [-4.737, 2.042, 10.587], [-2.42, 5.863, 10.77], [-7.082, 8.01, 10.808], [-1.422, 4.009, 10.836], [-8.91, 2.149, 10.91], [-6.601, 5.97, 11.083], [-4.452, 6.153, 11.085], [-9.168, 7.912, 11.157], [-1.626, 1.147, 12.316], [-8.909, 4.992, 12.414], [-6.609, 2.816, 12.408], [-2.429, 3.143, 12.479], [-10.118, 6.72, 12.567], [-4.459, 2.718, 12.574], [-4.737, 4.774, 12.667], [-3.654, 0.72, 12.726], [-3.654, 7.288, 12.738], [-6.882, 4.87, 12.835], [-9.294, 8.002, 13.984], [-9.717, 3.859, 14.054], [-0.686, 1.782, 14.05], [-6.334, 6.334, 14.255], [-7.088, 1.998, 14.272], [-4.255, 6.012, 14.3], [-2.173, 5.668, 14.365], [-5.0, 2.246, 14.559], [-4.455, 0.145, 14.539], [-7.672, 4.011, 14.647], [-10.138, 7.127, 15.795], [-4.852, 4.756, 15.954], [-2.035, 3.271, 15.889], [-3.774, 7.246, 15.911], [-1.238, 1.264, 16.042], [-6.871, 5.283, 16.102], [-3.27, 0.862, 16.152], [-7.613, 1.172, 16.132], [-8.073, 6.996, 16.236], [-4.088, 2.85, 16.35], [-7.784, 4.071, 17.427], [-3.976, 5.847, 17.504], [-10.429, 5.974, 17.421], [-5.325, 1.809, 17.569], [-1.354, 4.044, 17.674], [-7.158, 8.041, 17.703], [-5.895, 6.447, 17.967], [-0.91, 1.958, 18.003], [-7.288, 2.173, 17.841], [-3.49, 3.918, 18.148], [-3.377, 1.295, 20.178], [-4.274, 3.938, 20.041], [-6.812, 3.115, 20.25], [-9.34, 2.181, 20.046], [-5.274, 6.721, 19.96], [-7.812, 5.826, 20.115], [-10.27, 4.889, 20.221], [-5.9, 0.434, 20.155], [-11.209, 7.593, 20.111], [-1.63, 0.384, 21.886], [-2.559, 3.101, 21.921], [-5.072, 2.237, 21.922], [-7.652, 1.353, 21.933], [-3.569, 5.824, 21.883], [-6.01, 4.948, 21.885], [-8.568, 3.999, 21.922], [-6.98, 7.556, 21.929], [-9.494, 6.695, 21.925], [-3.366, 1.343, 23.756], [-4.31, 4.014, 23.756], [-6.828, 3.124, 23.756], [-9.346, 2.233, 23.756], [-5.254, 6.685, 23.756], [-7.772, 5.794, 23.756], [-10.291, 4.904, 23.756], [-5.884, 0.453, 23.756], [-11.235, 7.575, 23.756], [-1.635, 0.453, 25.651], [-2.579, 3.124, 25.651], [-5.097, 2.233, 25.651], [-7.615, 1.343, 25.651], [-3.523, 5.794, 25.651], [-6.041, 4.904, 25.651], [-8.56, 4.014, 25.651], [-6.986, 7.575, 25.651], [-9.504, 6.685, 25.651]]}, "run_times": ["search of a film's placings with PET-MAD (116 atoms): 78 s on 16 vCPUs (AMD EPYC).", "r²SCAN+rVV10 relaxation of a slab, 5 runs (36 to 116 atoms): 27 to 253 s each on 16 vCPUs (AMD EPYC, Intel Xeon).", "r²SCAN+rVV10 levels of a slab (116 atoms): 62 s on 16 vCPUs (AMD EPYC)."]}